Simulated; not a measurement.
{"formula": "Cs2IrCl4F2", "space_group": "C2/m", "property": "relaxed structure and formation energy", "method": {"name": "r²SCAN+rVV10", "program": "Our DFT code, and our DFT code for spin–orbit coupling, in r²SCAN's locally collinear form"}, "notes": ["A learned potential took the relaxation's first steps, and DFT finished it. No distortion of lower symmetry was looked for, except any that an order of spins or orbitals brings, so the crystal may be unstable against one.", "The values with spin–orbit coupling rest on a further run, with no atom moved and the spins started along c. All the others leave it out. In our tests on six compounds, our DFT code and VASP differed by 0.01 eV per atom on average in the coupling's effect on the formation energy.", "The hull is built from a list of measured and predicted phases of these elements, in the same method. Most of those were relaxed by a learned potential and then loosely by DFT, which in a few left the potential's cell as it was.", "In our tests the cohesive energies of 22 transition metals missed by 0.4 eV per atom on average, and a compound carries its elements' errors in proportion.", "The formation energy is relative to bcc Cs, fcc Ir, Cl₂ molecules and F₂ molecules.", "Our list of phases has no other structure of this formula, so none was compared.", "Its gap is called direct or indirect in the zone of the magnetic cell, which is twice as large as the crystal's primitive cell and folds its bands.", "Without a U, the gap in r²SCAN+rVV10 of a compound with moments on an open d shell can be several times too narrow.", "r²SCAN+rVV10 can choose the wrong magnetic order, or give one to a crystal that really has none."], "structure": {"cell": {"a": 11.697, "b": 6.924, "c": 5.804, "beta": 100.75}, "sites": [["Cs", "4i", 0.3298, 0, 0.6679], ["Ir", "2a", 0, 0, 0], ["Cl", "8j", 0.0893, 0.2382, 0.8124], ["F", "4i", 0.134, 0, 0.2539]], "relaxed_in": "r²SCAN+rVV10", "before_relaxation": {"source": "a calculated one from the Alexandria database", "space_group": "C2/m", "cell": {"a": 11.977, "b": 7.257, "c": 6.117, "beta": 103.09}, "sites": [["Cs", "4i", 0.3243, 0, 0.6857], ["Ir", "2a", 0, 0, 0], ["Cl", "8j", 0.0826, 0.2293, 0.8174], ["F", "4i", 0.1383, 0, 0.247]]}}, "values": {"formation_energy_eV_per_atom": -1.821, "energy_above_hull_meV_per_atom": 40, "cohesive_energy_eV_per_atom": 3.62, "band_gap_eV": 0.35, "gap_is_direct": false, "least_direct_gap_eV": 0.44, "density_g_per_cm3": 4.59, "volume_Å3_per_atom": 25.66, "magnetic_order": "antiferromagnetic", "kind_of_order_is_decided_in_this_method": true, "net_moment_μB_per_formula_unit": 0.0, "formation_energy_with_spin_orbit_eV_per_atom": -1.848, "band_gap_with_spin_orbit_eV": 0.64, "dimensions_of_bonding": 3, "is_polar": false, "nearest_neighbours_Å": {"Ir–F": 1.94, "Ir–Cl": 2.33, "Cs–F": 2.99}, "neighbours": {"Cs": "3 F (1 at 2.99 and 2 at 3.51 Å) and 8 Cl (6 at 3.50 and 2 at 3.60 Å)", "Ir": "2 F at 1.94 Å (180° apart) and 4 Cl at 2.33 Å [IrF₂Cl₄ octahedron]", "Cl": "1 Ir at 2.33 Å and 4 Cs (3 at 3.50 and 1 at 3.60 Å)", "F": "1 Ir at 1.94 Å and 3 Cs (1 at 2.99 and 2 at 3.51 Å)"}, "lowest_mixture_of_other_formulas": [{"formula": "Cs2IrCl6", "space_group": "Fm-3m", "share_of_atoms": 0.667, "formation_energy_eV_per_atom": -1.55, "structure_is_from": "the Materials Project"}, {"formula": "Cs2IrF6", "space_group": "P-3m1", "share_of_atoms": 0.333, "formation_energy_eV_per_atom": -2.482, "structure_is_from": "the Materials Project"}], "energy_above_that_mixture_meV_per_atom": 40}, "notes_on_the_results": {"notes": ["In a run with spin–orbit coupling, the spin density nearly cancels within each atom and over the cell, but it doesn't vanish. The magnetic orders were compared without the coupling, which can change which is lowest.", "The two runs' gaps are 0.66 eV with the coupling and 0.38 eV without it, and the gap that is given adds that change to the ground state's own.", "With spin–orbit coupling, Ir's spin density can point many ways within each atom, and r²SCAN has no unique form for that. The run with it takes the locally collinear form, which follows the spin's direction at each point. The gap and Ir's spin can depend strongly on that choice, and on the code. The projected form, which is our DFT code's default and takes only the spin along one axis, tends to give narrower gaps, and the multicollinear form wider ones. None is known to be the most accurate. We haven't tested this form's energies or densities of states against another code."], "on_the_method": {"known_error": "On compounds with a large volume per atom in our tests, it missed measured formation enthalpies by 0.06 eV per atom and volumes by 1.7% on average. Its competing phases and elements may have used any of our builds. Put on one zero, their energies agreed within 0.13 meV per atom in nine of ten, but about one magnetic run in fifty ended in another state."}}, "run_times": {"relaxation_and_ground_state": ["The learned potential PET-MAD, first guess at the structure, which DFT may not use (9 atoms): 12 s on 4 vCPUs (AMD EPYC).", "Our DFT code, r²SCAN+rVV10 single point, 6 runs (9 atoms): from 8 s (50 k-points, light settings) to 16 s (48 k-points, spin-polarised) on 4 vCPUs (Intel Xeon), summing to 80 s.", "Our DFT code, r²SCAN+rVV10 single point, 9 runs (spin-polarised): from 8 s (18 atoms, 25 k-points, light settings) to 43 s (18 atoms, 96 k-points) on 16 vCPUs (Intel Xeon), summing to 2.5 min.", "Our DFT code, r²SCAN+rVV10 relaxation (9 atoms, 84 k-points, spin-polarised, 4 steps): 14 s on 16 vCPUs (Intel Xeon).", "Our DFT code, r²SCAN+rVV10 single point with band energies, 2 runs (18 atoms, 96 k-points, spin-polarised): 44 s (bands at 67 k-points) and 76 s (bands at 190 k-points) on 16 vCPUs (Intel Xeon).", "Our DFT code, r²SCAN+rVV10 single point with band energies (18 atoms, 36 k-points, bands at 14 k-points, spin-polarised): 15 s on 16 vCPUs (Intel Xeon).", "Our DFT code, r²SCAN+rVV10+SOC single point with band energies (18 atoms, 36 k-points, bands at 14 k-points, with a search for the band edges over many further k-points): 3.5 min on 16 vCPUs (Intel Xeon).", "Together these used 2.4 vCPU-hours."]}}